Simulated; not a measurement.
{"formula": "AgCuHgGeS4", "space_group": "I-4", "property": "point defect", "of": {"defect": "Al on Ge's site"}, "method": {"name": "r²SCAN supercell at one k-point, searched from several starting structures in PBEsol, corrected for its size, and set against HSE06's band edges", "program": "VASP 6.6.1, with our DFT code for the band edges and the permittivity, and pydefect 0.10.1 for the correction", "known_error": "Twenty-four acceptors' levels were 0.26 eV from measured ones on average, and mostly too deep; formation energies were 0.5 eV off for Schottky and Frenkel pairs, nearly all in halides, and a like calculation of neutral oxygen vacancies was 0.8 eV off."}, "notes": ["Only the nearest neighbours are listed, so longer bonds may be left out.", "The remaining notes are on the crystal's structure and ground state.", "r²SCAN puts Cu's and Ag's filled d levels too high, so such a compound's gap is typically 0.6 to 1.1 eV too narrow, and can close."], "caution": "Some of these results are doubtful; see the notes after them.", "values": {"host_band_gap_eV": 1.04, "stable_charges": [0, -1], "transition_levels": [{"charges": "0/-1", "above_valence_band_eV": 0.04, "below_conduction_band_eV": 0.99, "kind": "shallow acceptor"}], "formation_energy_with_fermi_level_at_valence_band_top_eV": {"+1": 1.57, "0": 1.14, "-1": 1.19}, "formation_energy_with_fermi_level_in_mid_gap_eV": 0.67, "growth_for_these_energies": {"favours_the_defect": "most", "chemical_potentials_from_elements_at_0_K_eV": {"Al": -2.61, "Ge": -0.29}, "in_equilibrium_with": ["the phases into which the crystal would decompose, in its place", "solid Ag₂HgGeS₄ from the Materials Project", "solid HgS from the Materials Project", "solid AgAlS₂ from the Materials Project", "solid Cu₅Ge₂S₇ (structure by analogy)"]}}, "structure": {"cell": {"a": 5.632, "c": 10.804}, "sites": [["Ag", "2a", 0, 0, 0], ["Cu", "2b", 0, 0, 0.5], ["Hg", "2c", 0, 0.5, 0.25], ["Ge", "2d", 0, 0.5, 0.75], ["S", "8g", 0.2051, 0.2579, 0.6237]], "relaxed_in": "r²SCAN", "starting_structure": "a calculated one from the Open Quantum Materials Database"}, "ground_state": {"method": "r²SCAN", "program": "our DFT code", "energy_above_hull_meV_per_atom": 6, "magnetic_order": "none"}, "notes_on_the_results": {"notes": ["Charges from +1 to −1 were calculated, in a supercell of 48 atoms whose images lie 10.4 Å apart. There, at one mean-value k-point, away from Γ, VASP relaxed seven defect structures with PBEsol, and then, with r²SCAN, the best at each charge that the defect held. A relaxation stops, often at its first step in the second functional, once it is predicted to gain under 4 meV more in the first or 8 meV in the second, and that gain is counted. One that runs out of steps may have up to 50 meV left. The size correction (after Kumagai and Oba) uses a static permittivity of 11.8 to 16.1 by axis, from our DFT code's perturbation theory with r²SCAN. That functional gives this crystal a direct gap of only 0.28 eV, so the permittivity is a rough one, from a coarse k-mesh that avoids the points of high symmetry.", "Aligned by the mean electrostatic potential, HSE06's valence-band top lies 0.58 eV below r²SCAN's, and its conduction-band bottom 0.17 eV above r²SCAN's, whose gap is 0.28 eV with the supercell's settings. These values leave out spin–orbit coupling, which narrows the ground state's gap by 0.03 eV. Unless it is said below, a deep level stays put while those edges move, so its depth changes by that edge's shift.", "The level (0/−1) is shallow: no deeper state of its hole was found by a search that began in PBEsol, and a hydrogen-like model with a calculated band mass of 0.69 free-electron masses binds it by roughly 0.045 eV. No positive state was found to be stable in the gap (though the crossing (+1/−1) lies only 0.19 eV inside the valence band).", "At a charge of −1, it has 4 S at 2.25 Å, where Ge had 4 S at 2.25 Å.", "At a charge of +1 it or the atoms near it can rearrange, but the best such structure that was found misses being stable by 0.43 eV where it comes nearest: it has 4 S at 2.20 to 2.28 Å, where Ge had 4 S at 2.25 Å, and lies 0.3 Å off the site, and 2 S atoms have moved 0.7 Å off their sites.", "These energies put the crystal 6 meV per atom above its competing phases of other formulas, which is within the functional's error, so it is taken as level with them, which narrows the chemical potentials' range or fixes them."]}, "run_times": {"this_property": ["Our DFT code, r²SCAN single point (8 atoms, 4×4×4 k-mesh): 8 s on 4 vCPUs (Intel Xeon Platinum 8488C).", "Our DFT code, HSE06 single point with band energies (8 atoms, 5×5×5 k-mesh, bands at 1 k-point): 70 s on 16 vCPUs (AMD EPYC).", "Our DFT code, r²SCAN single point with band energies (8 atoms, 5×5×5 k-mesh, bands at 4 k-points): 10 s on 4 vCPUs (AMD EPYC).", "Our DFT code, r²SCAN DFPT permittivity and Born charges with their ground state (8 atoms, 4×4×4 k-mesh): 6.6 min on 4 vCPUs (AMD EPYC).", "Our DFT code, r²SCAN DFPT Γ-point phonons with their ground state (8 atoms, 4×4×4 k-mesh): 6.0 min on 16 vCPUs (AMD EPYC).", "pydefect, finite-size charge corrections, 6 runs: 2 to 3 s each on 4 vCPUs (AMD EPYC), summing to 13 s.", "Its runs, timed or not, include those on the perfect crystal, and any on an element, but not those behind its hull of competing phases."]}}